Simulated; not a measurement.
{"formula": "Li2HfF6", "space_group": "P-31m", "property": "electric field gradients and quadrupole couplings", "method": {"name": "r²SCAN", "program": "dft", "known_error": "In our tests on 74 crystals, 83 quadrupole couplings of various elements lay typically 10% from the measured ones, and within 25% four times in five, though small ones can be far off."}, "notes": ["The gradients are for atoms at rest. Vzz is the tensor's principal value of largest size. A coupling is the size of eQVzz/h, for the isotope's tabulated quadrupole moment Q (Stone, IAEA, INDC(NDS)-0833, 2021).", "Spin–orbit coupling is left out, which can move the gradients at and beside Hf. In our tests it moved some heavy elements' by next to nothing, and Bi's in Bi₂Se₃ by over half.", "The remaining notes are on the crystal's structure and ground state.", "The gap of a halide in r²SCAN is typically 25 to 35% too narrow, by our tests."], "caution": "The crystal's structure or ground state is in some doubt; see the notes after the results.", "structure": {"cell": {"a": 4.942, "c": 4.62}, "sites": [["Li", "2c", "1/3", "2/3", 0], ["Hf", "1b", 0, 0, 0.5], ["F", "6k", 0.3293, 0, 0.2442]], "relaxed_in": "r²SCAN", "starting_structure": "a measured one from the Crystallography Open Database"}, "values": {"sites": {"Li": {"Vzz_1e21_V_per_m2": -0.025, "asymmetry": 0.0, "Vzz_axis": "along c", "isotope": "7Li", "quadrupole_coupling_size_MHz": 0.024, "highest_NQR_line_MHz": 0.012}, "Hf": {"Vzz_1e21_V_per_m2": -5.0, "asymmetry": 0.0, "isotope": "177Hf", "quadrupole_coupling_size_MHz": 407, "highest_NQR_line_MHz": 87.2}, "F": {"Vzz_1e21_V_per_m2": 4.33, "asymmetry": 0.49}}}, "ground_state": {"method": "r²SCAN", "program": "dft", "energy_above_hull_meV_per_atom": 0, "magnetic_order": "none"}, "notes_on_the_results": {"notes": ["The remaining notes are on the crystal's structure and ground state.", "Learned potentials relaxed some other structures of this formula and put them higher, and DFT didn't calculate them, so one may still be lower."]}, "run_times": {"this_property": ["r²SCAN single point with electric field gradients (9 atoms, 8×8×8 k-mesh): 8 s on 4 vCPUs (AMD EPYC)."]}}